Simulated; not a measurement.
{"formula": "Rb2CuVS4", "space_group": "Fddd", "property": "the band gap in LAK, TASK, mTASK or HLE17, semilocal stand-ins for a hybrid", "method": {"name": "a meta-GGA made for gaps, starting from the crystal as relaxed in r²SCAN+rVV10", "program": "VASP 6.6.1", "settings": {"functional": "LAK"}, "run_in": "LAK", "in_general": "Each meta-GGA is self-consistent on the ground state's structure and magnetic order, without spin–orbit coupling. In our tests against measured gaps, mean errors for s–p semiconductors and wide-gap insulators were: TASK +0.1 and −0.5 eV, mTASK +0.4 and +0.5, LAK −0.2 and −2.4, HLE17 −0.3 and −1.7, and r²SCAN −0.6 and −2.5. All were low for oxides with empty d shells, and TASK averaged −0.7 in oxides and fluorides. VASP gives the levels, and our own scripts find the band edges. Any check in GPAW calls Libxc through a wrapper of our own for LAK and HLE17, and makes some of its PAW files afresh."}, "values": {"band_gap_in_LAK_in_eV": 1.56, "excess_of_the_least_direct_gap_over_the_band_gap_in_LAK_in_eV": 0.25}, "structure": {"origin_choice": 2, "cell": {"a": 5.405, "b": 13.221, "c": 23.186}, "sites": [["Rb", "16g", 0.125, 0.125, 0.4462], ["Cu", "8a", 0.125, 0.125, 0.125], ["V", "8b", 0.125, 0.125, 0.625], ["S", "32h", 0.1073, 0.2801, 0.9286]], "relaxed_in": "r²SCAN+rVV10", "starting_structure": "a measured one from the Crystallography Open Database"}, "notes_on_the_results": {"notes": ["Band gap in LAK, by VASP, on the structure that r²SCAN+rVV10 gave: 1.56 eV, indirect, from a point near k = (0.5, 0, 0.17) to a point near k = (0, 0, 0.71). The least direct gap is 1.81 eV, at a point near k = (0.47, 0, 0). Here k is in the reciprocal axes of the conventional cell.", "Band gap in r²SCAN+rVV10 itself, by our DFT code in the ground state: 1.45 eV, indirect, from a point near k = (0.51, 0, 0.26) to a point near k = (0, 0, 0.5)."]}, "run_times": {"this_calculation": ["VASP, LAK ground state and band-edge search (16 atoms, 20 k-points): 11 min on 16 vCPUs (AMD EPYC)."]}}